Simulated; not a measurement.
{"formula": "CsAlF4", "space_group": "I4/mcm", "property": "effective masses", "method": {"name": "r²SCAN without spin–orbit coupling or phonons, as the bare bands' conductivity masses, averaged over each edge's carriers at 300 K", "program": "The DFT code and BoltzTraP2 26.3.1", "known_error": "We have no test on bands as narrow as its holes', whose masses depend strongly on the functional, and whose real carriers often hop as small polarons, while in our tests the electrons' masses of 12 semiconductors were 8% off HSE06's."}, "notes": ["A carrier's mass is the harmonic mean over directions.", "The distance to the next band is the least at one k-point, among the states within 0.1 eV of the edge.", "A density-of-states mass gives the effective density of states at 300 K, and can lie under the conductivity mass where a band isn't parabolic.", "Coordinates of k are in the reciprocal axes of the conventional cell.", "The remaining notes are on the crystal's structure and ground state.", "A measured crystal that otherwise matches it is reported with a distortion to a lower symmetry, which the calculated one lacks.", "A real form can lie above another if it is made at high pressure or temperature. DFT can also misrank two forms, as r²SCAN puts rutile above anatase, and hcp Co above bcc.", "The gap of a halide in r²SCAN is typically 25 to 35% too narrow, by our tests."], "caution": "Some of these results are doubtful; see the notes after them.", "structure": {"cell": {"a": 11.817, "c": 13.372}, "sites": [["Cs", "4a", 0, 0, 0.25], ["Cs", "16l", 0.1601, 0.6601, 0.1831], ["Al", "4d", 0, 0.5, 0], ["Al", "16k", 0.0756, 0.2083, 0], ["F", "8g", 0, 0.5, 0.1311], ["F", "8h", 0.2839, 0.7839, 0], ["F", "16k", 0.0005, 0.6548, 0], ["F", "16k", 0.0681, 0.8572, 0], ["F", "32m", 0.0773, 0.2098, 0.1314]], "relaxed_in": "r²SCAN", "starting_structure": "a measured one from the Crystallography Open Database"}, "values": {"electron_mass_mₑ": 0.49, "electron_masses_by_direction_mₑ": {"in the ab plane": 0.48, "along c": 0.51}, "electron_density_of_states_mass_mₑ": 0.48, "effective_density_of_conduction_states_at_300_K_per_cm3": 8.4e+18, "conduction_bottom_at": "Γ", "distance_to_the_next_conduction_band_eV": 1.42, "hole_mass_mₑ": 21, "hole_masses_by_direction_mₑ": {"in the ab plane": 17, "along c": 39}, "hole_density_of_states_mass_mₑ": 18, "effective_density_of_valence_states_at_300_K_per_cm3": 1.9e+21, "valence_top_at": "zone-boundary point k = (0, 0, 1)", "distance_to_the_next_valence_band_eV": 0.0}, "ground_state": {"method": "r²SCAN", "program": "dft", "energy_above_hull_meV_per_atom": 8, "magnetic_order": "none"}, "notes_on_the_results": {"notes": ["The valence band comes within 0.02 eV of its top at Γ too.", "Two bands meet at the valence top, to within 5 meV.", "A check of the slopes at some points suggests that the interpolation makes the holes about 8% too heavy.", "The remaining notes are on the crystal's structure and ground state.", "The crystal's relaxation began in space group I-4c2 with 60 atoms in the primitive cell, and ended within 0.03 Å of the higher symmetry of space group I4/mcm.", "The crystal lies 8 meV per atom above another structure of this formula, a measured one (COD 7221224) in space group P-62m."]}, "run_times": {"this_property": ["r²SCAN single point with band energies, 5 runs (60 atoms, 16 k-points): from 20 s (bands at 12 k-points) to 4.1 min (bands at 320 k-points) on 16 vCPUs, summing to 8.3 min.", "BoltzTraP2, band interpolation and Boltzmann transport (60 atoms, 26 bands, 95 irreducible k-points): 6 s on 4 vCPUs (AMD EPYC).", "Together these used 2.2 vCPU-hours."]}}